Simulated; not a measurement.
{"formula": "Hf2NbIn", "space_group": "P4/mmm", "property": "surface energy and work function", "of": {"face": "(1 0 1)", "termination": "half a plane of Nb, with Hf at 0.84 Å beneath it as cut"}, "method": {"name": "r²SCAN on a slab", "program": "dft", "known_error": "In our r²SCAN tests, work functions were 0.2 eV too low on average and up to 0.7 (37 faces of 16 crystals), and five elements' mean surface energies within 21% of measurement; compounds' are untested."}, "notes": ["The surface stress is rough: in our test on one face of a metal, it went from 0.8 to 1.9 N/m with the mesh and the thickness.", "The cut leaves half of one plane on each side, and a face that ends in a whole plane can have very different values.", "The cut breaks 14.9 Hf–In (3.08 Å), 14.9 Hf–Nb (2.94 Å), 11.2 Hf–Hf (3.52 to 3.63 Å), 3.7 In–In (3.52 Å), 3.7 Nb–In (3.38 Å) and 3.7 Nb–Nb (3.52 Å) bonds per nm², for the two new faces together.", "The slab is bare and stoichiometric. A learned potential (PET-OMat) chose its cut and starting positions, from which r²SCAN relaxed it. A reconstruction may have been missed, and no other thickness was tried.", "The values leave out spin–orbit coupling."], "values": {"surface_energy_J_per_m2": 1.97, "work_function_eV": 3.72, "tensile_surface_stress_averaged_over_directions_N_per_m": 1.1, "outer_atoms_move_out_from_slab_middle_A": {"Nb": -0.34}}, "structure": {"cell": {"a": 3.517, "c": 6.753}, "sites": [["Hf", "2g", 0, 0, 0.231], ["Nb", "1c", 0.5, 0.5, 0], ["In", "1d", 0.5, 0.5, 0.5]], "relaxed_in": "r²SCAN", "starting_structure": "a calculated one from the Open Quantum Materials Database", "slab": {"atoms": 40, "thickness_A": 15.6, "surface_cell": {"a": 3.52, "b": 15.23, "gamma": 90.0}}}, "ground_state": {"method": "r²SCAN", "program": "dft", "energy_above_hull_meV_per_atom": 0, "magnetic_order": "none"}, "notes_on_the_results": {"notes": ["Another cut of this face gives 1.98 J/m², as the mean of its two sides."]}, "run_times": {"this_property": ["The learned potential PET-OMat, first guess at the structure, which DFT may not use (4 atoms): 10 s on 4 vCPUs (Intel Xeon).", "The learned potential PET-OMat, screening and relaxations of candidate slabs, 3 runs (at most 112 atoms): from 21 s (1 face) to 2.1 min (14 faces) on 16 vCPUs, summing to 3.0 min.", "r²SCAN relaxation in a fixed cell (8 atoms, 121 k-points, cell with vacuum, 4 steps): 17 s on 4 vCPUs (Intel Xeon 6975P-C).", "r²SCAN relaxation in a fixed cell, 4 runs (cell with vacuum): from 48 s (16 atoms, 66 k-points, 4 steps) to 3.9 min (40 atoms, 33 k-points, 6 steps) on 16 vCPUs (Intel Xeon), summing to 7.5 min.", "r²SCAN single point, 6 runs: from 23 s (4 atoms, 2,560 k-points) to 84 s (8 atoms, 1,344 k-points) on 4 vCPUs (Intel Xeon), summing to 5.8 min.", "r²SCAN single point, 4 runs (cell with vacuum): from 50 s (16 atoms, 128 k-points) to 3.7 min (40 atoms, 64 k-points) on 16 vCPUs (Intel Xeon), summing to 6.9 min.", "Together these used 5.1 vCPU-hours.", "These runs were for 5 cuts of its faces together."]}}